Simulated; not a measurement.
{"formula": "MnO", "space_group": "Fm-3m", "property": "the electronic and static permittivities, Born charges and optical vibrations at Γ", "method": {"name": "the dielectric response, starting from the crystal as relaxed in r²SCAN+U (U = 1.7 eV on Mn)", "program": "our DFT code", "run_in": "r²SCAN+U, with HSE06's ε∞", "as_run": ["Our DFT code calculated the vibrations at Γ and the Born charges in r²SCAN+U, from the forces and the Berry phases with atoms moved, for the relaxed crystal, in its magnetic order and averaged over that order's domains. Perturbation theory here doesn't take that functional with spin, so the electronic permittivity is HSE06's, on the same structure. In our tests HSE06's electronic permittivity was 5% below the measured one in MnO, and 7 to 25% below PBEsol+U's in four oxides."], "by_quantity": ["birefringence: HSE06, on the structure from r²SCAN+U, of the electrons alone, at long wavelengths; in size", "electronic permittivity: HSE06, on the structure from r²SCAN+U", "refractive index: HSE06, on the structure from r²SCAN+U, of the electrons alone, at long wavelengths"], "in_general": "Perturbation theory gives the electronic permittivity and, except in most magnets, the Born charges. Where it can't take the ground state's functional, another stands in. Harmonic vibrations give the ions' part. Against measurements, r²SCAN's electronic permittivity was typically 5% off (HSE06's 2%), at worst 31% high or 66% low, and the top frequency 3%. Across 120 crystals, r²SCAN's static permittivity was typically 4% off below 20, and 21% above. Our DFT code gives the electrons' response and force constants. A repeat uses VASP. Our own scripts take slopes where runs give only forces or Berry phases, impose symmetry and sum rules, find the modes, and apply Gonze and Lee's formulas."}, "notes": ["Our DFT code calculated the vibrations at Γ and the Born charges in r²SCAN+U, from the forces and the Berry phases with atoms moved, for the relaxed crystal, in its magnetic order and averaged over that order's domains. Perturbation theory here doesn't take that functional with spin, so the electronic permittivity is HSE06's, on the same structure. In our tests HSE06's electronic permittivity was 5% below the measured one in MnO, and 7 to 25% below PBEsol+U's in four oxides."], "values": {"electronic_permittivity": "4.6 (in HSE06, on the structure from r²SCAN+U)", "static_permittivity": 20.7, "refractive_index": "2.145 (in HSE06, on the structure from r²SCAN+U)", "birefringence": "0 (in HSE06, on the structure from r²SCAN+U)", "lowest_optical_vibration_at_Γ_in_cm⁻¹": "256 (in r²SCAN+U)", "highest_vibration_at_Γ_without_the_longitudinal_shift_in_cm⁻¹": "256 (in r²SCAN+U)", "highest_vibration_at_Γ_with_the_longitudinal_shift_in_cm⁻¹": 543}, "structure": {"cell": {"a": 4.442}, "sites": [["Mn", "4a", 0, 0, 0], ["O", "4b", 0.5, 0.5, 0.5]], "relaxed_in": "r²SCAN+U (U = 1.7 eV on Mn)", "starting_structure": "a measured one from the Crystallography Open Database"}, "notes_on_the_results": {"notes": ["Electronic permittivity ε∞, with the ions held: 4.60. Well below the gap and above the vibrations, the mean gives a refractive index of 2.145.", "Born charges in e, as means over directions: Mn +2.41, O −2.41.", "Static permittivity, with the ions free and the cell held: 20.7. The ions' part comes from the vibration at 256 cm⁻¹, whose kinetic energy is 77% O and 23% Mn.", "Optical vibrations at Γ, without the longitudinal shift, in cm⁻¹: 256* (×3). Those marked * are infrared-active. With the field that a long polar wave brings, the highest frequency in any direction is 543 cm⁻¹.", "For comparison, the crystal was relaxed again and calculated wholly in PBEsol, with a U of 3.9 eV on Mn. Its volume there is 0.3% larger. That gives a mean electronic permittivity of 5.21 and a static one of 22.0, with the lowest vibration at 250 cm⁻¹."]}, "run_times": {"this_calculation": ["Our DFT code, r²SCAN+U finite-difference Γ-point phonons with their ground state (4 atoms, 432 k-points, spin-polarised): 13 s on 16 vCPUs (AMD EPYC).", "Our DFT code, r²SCAN+U single point with Berry-phase polarisation, 3 runs (4 atoms, 9×9×9 k-mesh, spin-polarised): 13 to 42 s each on 4 vCPUs (Intel Xeon), summing to 95 s.", "Our DFT code, HSE06 single point (4 atoms, 108 k-points, spin-polarised): 24 s on 16 vCPUs (Intel Xeon).", "Our DFT code, HSE06 DFPT permittivity and Born charges with their ground state (4 atoms, 108 k-points, 144-point k-mesh for the field's response in a reduced basis, 1,176-point k-mesh for the sum of the electric susceptibility, 48-point k-mesh for the exact exchange in that response, spin-polarised): 2.5 min on 16 vCPUs (Intel Xeon).", "Our DFT code, PBEsol+U single point, 2 runs (4 atoms, spin-polarised): 2 s (196 k-points) and 3 s (864 k-points) on 4 vCPUs.", "Our DFT code, PBEsol+U relaxation (4 atoms, 196 k-points, spin-polarised, 4 steps): 4 s on 4 vCPUs (Intel Xeon).", "Our DFT code, PBEsol+U single point with band energies, 2 runs (4 atoms, 864 k-points, spin-polarised): 3 s (bands at 18 k-points) and 4 s (bands at 150 k-points) on 4 vCPUs (Intel Xeon).", "Our DFT code, PBEsol+U DFPT Γ-point phonons, permittivity and Born charges with their ground state (4 atoms, 432 k-points, 576-point k-mesh for the field's response in a reduced basis, 2,048-point k-mesh for the sum of the electric susceptibility, spin-polarised): 2.0 min on 4 vCPUs (AMD EPYC).", "Together these used 66 vCPU-minutes."]}}